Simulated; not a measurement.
{"formula": "Ru3GaGe2", "space_group": "P4/mmm", "property": "orbital make-up of the electronic states", "method": {"name": "r²SCAN, with Löwdin's projections of the states", "program": "our DFT code", "known_error": "In our tests on 61 crystals, our DFT code and VASP agreed within 0.05 eV on a centre and 1 point on a share nine times in ten, but another choice of orbitals often changes a share by 10 to 60% of itself, and typically moves a centre by 0.1 eV, or by 0.3 for an early metal's d and 0.7 for a metal's p."}, "notes": ["Our DFT code projects the states on free atoms' orbitals, made orthogonal by Löwdin's method, and our own script averages over energy, so counts and shares are approximate.", "A shell's centre is the mean energy of the middle 80% of its filled states, over all its element's atoms, and its marks are the means around their 10% and 90% points. Its count includes its share of the bonds, so a formally empty shell has one too.", "Energies are from the Fermi level, and states are counted down to −12 eV, or −17 for Ga 4s, Ga 4p, Ge 4s and Ge 4p. A shell may have gaps between its marks, so its centre is a mean and needn't be a level. Weight in a distant band can pull a mark far out, and the centre too.", "Densities of states are of both spins, and are converged to about 5%, except beside narrow peaks and in dips. Those at the Fermi level are averaged over about 0.1 eV, so beside a steep edge they take in its tail.", "The rest of the states lies in shells that aren't named, such as most elements' outer s, or in no orbital, as between the atoms. Most metals' empty p shells aren't projected on, so their neighbours' counts and shares take in part of that weight."], "structure": {"cell": {"a": 3.003, "c": 9.012}, "sites": [["Ru", "1a", 0, 0, 0], ["Ru", "2g", 0, 0, 0.3287], ["Ga", "1d", 0.5, 0.5, 0.5], ["Ge", "2h", 0.5, 0.5, 0.1704]], "relaxed_in": "r²SCAN", "starting_structure": "a calculated one from the Alexandria database"}, "values": {"filled_shells": {"Ru 4d": {"electrons_per_atom": 7.5, "centre_eV": -2.45, "lower_mark_eV": -5.7, "upper_mark_eV": -0.7}, "Ga 4s": {"electrons_per_atom": 1.0, "centre_eV": -7.66, "lower_mark_eV": -9.6, "upper_mark_eV": -4.1}, "Ga 4p": {"electrons_per_atom": 2.0, "centre_eV": -4.25, "lower_mark_eV": -8.8, "upper_mark_eV": -1.2}, "Ge 4s": {"electrons_per_atom": 1.2, "centre_eV": -9.8, "lower_mark_eV": -11.8, "upper_mark_eV": -4.5}, "Ge 4p": {"electrons_per_atom": 2.5, "centre_eV": -4.69, "lower_mark_eV": -8.4, "upper_mark_eV": -1.6}}, "states_at_the_fermi_level_per_eV_per_atom": 0.26, "mean_states_per_eV_per_atom_in_ranges_from_the_fermi_level": {"−1.5 to 0 eV": 0.95, "−0.3 to 0 eV": 0.46, "0 to 0.3 eV": 0.23, "0 to 1.5 eV": 0.29}, "shares_at_the_fermi_level_percent": {"Ru 4d": 65, "Ge 4p": 12, "Ge 4s": 7, "Ga 4p": 6, "Ga 4s": 2, "the rest": 7}, "states_at_the_fermi_level_per_eV_per_atom_of_its_element": {"Ru 4d": 0.34, "Ga 4s": 0.038, "Ga 4p": 0.098, "Ge 4s": 0.057, "Ge 4p": 0.091}}, "ground_state": {"method": "r²SCAN", "program": "our DFT code", "energy_above_hull_meV_per_atom": 8, "magnetic_order": "none"}, "notes_on_the_results": {"notes": ["Within 1.5 eV of the Fermi level the density of states, per eV and atom and averaged over about 0.1 eV, is highest (1.39) at −1.05 eV. It stays above half of that from −2.73 to −0.28 eV, which reaches beyond those 1.5 eV. Within 1.5 eV of the Fermi level it is lowest (0.13) at +0.85 eV."]}, "run_times": {"this_property": ["Our DFT code, r²SCAN single point with density of states (6 atoms, 576 k-points, 3,872-point k-mesh for the density of states): 36 s on 4 vCPUs (AMD EPYC)."]}}